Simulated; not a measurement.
{"formula": "YPt7Sb2P2", "space_group": "I4/mmm", "property": "electric field gradients and quadrupole couplings", "method": {"name": "r²SCAN", "program": "dft", "known_error": "In our tests on 74 crystals, 83 quadrupole couplings of various elements lay typically 10% from the measured ones, and within 25% four times in five, though small ones can be far off."}, "notes": ["The gradients are for atoms at rest. Vzz is the tensor's principal value of largest size. A coupling is the size of eQVzz/h, for the isotope's tabulated quadrupole moment Q (Stone, IAEA, INDC(NDS)-0833, 2021). A site's number counts its element's sites in the structure's order.", "Spin–orbit coupling is left out, which can move the gradients at and beside Pt and Sb. In our tests it moved some heavy elements' by next to nothing, and Bi's in Bi₂Se₃ by over half."], "caution": "Some of these results are doubtful; see the notes after them.", "values": {"sites": {"Y": {"Vzz_1e21_V_per_m2": -1.12, "asymmetry": 0.0}, "Pt1": {"Vzz_1e21_V_per_m2": null}, "Pt2": {"Vzz_1e21_V_per_m2": null}, "Pt3": {"Vzz_1e21_V_per_m2": null}, "Sb": {"Vzz_1e21_V_per_m2": -15.4, "asymmetry": 0.0, "Vzz_axis": "along c (towards a neighbouring Pt)", "isotope": "121Sb", "quadrupole_coupling_size_MHz": 203, "highest_NQR_line_MHz": 60.8}, "P": {"Vzz_1e21_V_per_m2": -3.34, "asymmetry": 0.0}}}, "structure": {"cell": {"a": 3.94, "c": 29.411}, "sites": [["Y", "2a", 0, 0, 0], ["Pt", "2b", 0, 0, 0.5], ["Pt", "4e", 0, 0, 0.3028], ["Pt", "8g", 0, 0.5, 0.0748], ["Sb", "4e", 0, 0, 0.2113], ["P", "4e", 0, 0, 0.381]], "relaxed_in": "r²SCAN", "starting_structure": "a calculated one from the Alexandria database"}, "ground_state": {"method": "r²SCAN", "program": "dft", "energy_above_hull_meV_per_atom": 8, "magnetic_order": "none"}, "notes_on_the_results": {"notes": ["In 10²¹ V/m², Vzz comes out as −17.1 (asymmetry 0.00) at Pt1, −31.3 (asymmetry 0.00) at Pt2 and +7.41 (asymmetry 0.04) at Pt3. That isn't given as a value, since it's what is left of large parts that cancel, on which our codes have disagreed.", "By Löwdin's projections, Sb's p orbital along the axis of Vzz holds 1.12 electrons, and the two across it 1.03 each on average. These counts move charge from anions to cations, so they compare only between sites with like neighbours, and to about 0.03 electron. In our tests an imbalance of under 0.2 electron followed the gradient poorly.", "At Y and P, a coarser mesh of k-points may change the gradient by up to a quarter, or by 0.04 × 10²¹ V/m² where it is small."]}, "run_times": {"this_property": ["r²SCAN single point with electric field gradients (12 atoms, 1,024 k-points): 14 s on 16 vCPUs (AMD EPYC).", "r²SCAN single point with electric field gradients (12 atoms, 400 k-points): 22 s on 4 vCPUs (AMD EPYC).", "r²SCAN single point (12 atoms, 400 k-points): 34 s on 4 vCPUs (AMD EPYC).", "Together these used 7.5 vCPU-minutes."]}}